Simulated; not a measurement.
{"formula": "Sr2GdMoO6", "space_group": "P2_1/c", "property": "magnetic ordering temperature, exchange couplings and magnons", "method": {"name": "r²SCAN+U (U = 2.7 eV on Mo) fit to collinear orders' energies, with a classical Monte Carlo", "program": "The DFT code and UppASD 6.0.2", "known_error": "On oxides and fluorides with a U it was mostly too low, and came within a quarter of the measured ordering temperature for 7 of 9 in our first test but only 1 of 11 in a second, where it gave 0.1 to 2 times the measured one, and it was far too high for a ferromagnetic iodide."}, "notes": ["These values belong to the calculated collinear order, which may well not be the real one, and another order would have others.", "The couplings are from the energies of collinear orders, with the relaxed crystal held. 27 runs were made, in cells of up to 40 atoms. The k-meshes have 16 to 36 points.", "The model leaves out anisotropy, which can hold a collinear order against a small gain.", "The Curie–Weiss temperature is much rougher than an ordering temperature, and can have the wrong sign where couplings compete.", "A coupling's neighbours are the number of such pairs that an atom of its first site has, on average.", "With a U the couplings and magnons may still be too strong. Classical spins order too low, which can hide that in the temperature.", "The remaining notes are on the crystal's structure and ground state.", "The gap in r²SCAN+U may be too narrow, but a U on Mo or W can also open a gap in a crystal that is really a metal.", "r²SCAN+U can choose the wrong magnetic order, or give one to a crystal that really has none."], "caution": "Some of these results are doubtful; see the notes after them.", "structure": {"cell": {"a": 5.849, "b": 5.948, "c": 10.002, "beta": 125.39}, "sites": [["Sr", "4e", 0.2657, 0.0386, 0.7504], ["Gd", "2a", 0, 0, 0], ["Mo", "2d", 0.5, 0, 0.5], ["O", "4e", 0.1866, 0.023, 0.2744], ["O", "4e", 0.2761, 0.7022, 0.0453], ["O", "4e", 0.3518, 0.2299, 0.0508]], "relaxed_in": "r²SCAN+U (U = 2.7 eV on Mo)", "starting_structure": "a calculated one from the Materials Project"}, "values": {"neel_temperature_K": null, "mean_field_temperature_K": null, "curie_weiss_temperature_K": -3.6, "model_keeps_the_order": false, "magnon_bandwidth_meV": null, "mean_spins_with_what_they_induce_μB": {"Gd": 7.0, "Mo": 1.0}, "chief_couplings": [{"pair": "Gd–Mo", "distance_Å": 4.08, "neighbours": 2, "spins": "half opposed", "J_meV": 0.69}, {"pair": "Gd–Mo", "distance_Å": 4.17, "neighbours": 4, "spins": "half opposed", "J_meV": -1.06}, {"pair": "Mo–Mo", "distance_Å": 5.82, "neighbours": 4, "spins": "half opposed", "J_meV": 0.27}, {"pair": "Mo–Mo", "distance_Å": 5.85, "neighbours": 2, "spins": "opposed", "J_meV": -1.25}, {"pair": "Mo–Mo", "distance_Å": 5.85, "neighbours": 4, "spins": "half opposed", "J_meV": 0.11}, {"pair": "Mo–Mo", "distance_Å": 5.95, "neighbours": 2, "spins": "opposed", "J_meV": -2.56}]}, "ground_state": {"method": "r²SCAN+U", "program": "dft", "energy_above_hull_meV_per_atom": 10, "magnetic_order": "antiferromagnetic"}, "notes_on_the_results": {"notes": ["They are fitted to E = −Σ J e·e over pairs of unit vectors, so a positive J favours parallel spins. There are 15 couplings, out to 8.2 Å, which take in those of longer bonds. Of the couplings, 8 are too small to tell from none, and taken as none. The fit has no separate term for 2 bonds within that reach. The fit misses the energies by 0.09 meV per spin, where those energies span 7.1 meV per spin. So large a misfit could hide weak couplings that matter, so the results are rough.", "All of one atom's couplings add up to: Gd +0.34, Mo +7.96 meV. In such a sum each counts as positive where it favours this order. In the model, parallel spins lie 5.0 meV per spin above this order, with the structure held.", "Cooled in UppASD, the model ends in a spiral or canted state, 0.55 meV per spin below this order. That gain is 21.0% of the cooled state's energy. In that state the Gd–Mo pairs at 4.17 Å that are parallel in this order have a mean cosine of +0.06, and the Gd–Mo pairs at 4.17 Å that are opposed in this order have a mean cosine of −0.30.", "In a classical Monte Carlo (UppASD) the cooled state orders at 14 K, against 30 K in mean field. Since that state isn't the collinear order that was calculated, neither of its temperatures is given as a value.", "With the same couplings, quantum spins that all had one S would have mean-field and Curie–Weiss temperatures (S + 1)/S times as large as these classical ones. But the model's moments differ in size, and if the real spins do too, no such factor holds."]}, "run_times": {"this_property": ["r²SCAN+U single point, 25 runs (spin-polarised): from 10 s (20 atoms, 36 k-points) to 49 s (40 atoms, 18 k-points) on 16 vCPUs (AMD EPYC), summing to 10 min.", "r²SCAN+U single point, 2 runs (20 atoms, 36 k-points, spin-polarised): 27 s each on 4 vCPUs (AMD EPYC).", "UppASD, classical Heisenberg Monte Carlo temperature scan with the model's ground state (8 spins and 48 couplings per cell, supercells of some thousands of spins): 31 s on 16 vCPUs (AMD EPYC).", "Together these used 2.9 vCPU-hours."]}}